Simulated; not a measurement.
{"formula": "Sr2CeIrO6", "space_group": "P2_1/c", "property": "lattice thermal conductivity", "of": {"temperature_K": 600}, "method": {"name": "the phonons' Boltzmann equation with three-phonon, four-phonon and isotope scattering but none by electrons or spins, and wave-like tunnelling between branches, on forces from r²SCAN", "program": "The DFT code, phono3py 4.13 and FourPhonon 1.3, with our own scripts for the force constants", "known_error": "Our test against measurement left out runs that failed such a check."}, "notes": ["The supercells' electrons are smeared by 0.2 eV, which weakens any anomaly that comes from the Fermi surface.", "Wavevectors q are in the reciprocal axes of the conventional cell.", "The values leave out spin–orbit coupling.", "The remaining notes are on the crystal's structure and ground state.", "r²SCAN leaves the 4f electron of trivalent Ce at the Fermi level, which can make an insulator a metal. A partly filled 4f shell has several states in r²SCAN, and a calculation can end in one that is up to 0.1 eV per atom above the lowest.", "Without a U, r²SCAN can turn an insulating oxide or halide with moments into a metal.", "The magnetic orders were compared without spin–orbit coupling, which is strong on Ir, and can change which is lowest.", "r²SCAN can give a metal moments that are too large, or that the real one lacks, and can choose the wrong order."], "caution": "Some of these results are doubtful; see the notes after them.", "values": {"conductivity_W_per_m_K": null}, "structure": {"cell": {"a": 5.841, "b": 5.877, "c": 10.042, "beta": 124.99}, "sites": [["Sr", "4e", 0.2628, 0.0368, 0.7516], ["Ce", "2a", 0, 0, 0], ["Ir", "2d", 0.5, 0, 0.5], ["O", "4e", 0.1887, 0.0178, 0.266], ["O", "4e", 0.2668, 0.7066, 0.0411], ["O", "4e", 0.3438, 0.2293, 0.0418]], "relaxed_in": "r²SCAN", "starting_structure": "a measured one from the Crystallography Open Database"}, "ground_state": {"method": "r²SCAN", "program": "dft", "energy_above_hull_meV_per_atom": 15, "magnetic_order": "ferromagnetic", "kind_of_order_is_decided_in_this_method": false}, "notes_on_the_results": {"notes": ["The conductivity isn't settled, since the fitted force constants miss the cubic forces by 28.6%, where the limit is 25%. That is a failure of the fit, which in a magnet or a metal can come of the electrons changing their state as the atoms move.", "The solution itself came to 1.98 W/(m K), as a mean over directions. That and the figures below may be far off, and count as no values. The force constants were fitted to the forces in 64 randomly displaced supercells, without the long-range forces of Born charges, which need a gap.", "By direction, the solution came to 1.90 W/(m K) along a, 1.88 along b and 2.05 along c, and its principal values are 1.88, 1.90 and 2.16. The lowest lies along b.", "The forces are those of the ferromagnetic state that was calculated, at 0 K. Heat that the spins carry is left out, and so is their scattering of phonons. That scattering would lower the lattice's part, above all where the spins are disordered. In r²SCAN the crystal has no gap, or one of under 0.1 eV. Heat that electrons carry, which is most of a good metal's, is left out, and so is their scattering of phonons. In our test, InAs, InSb and black phosphorus, whose calculated gaps are under 0.1 eV, came within 13% of their measured conductivities. Cu, TiC and θ-TaN came within 15% of the lattice's part in published calculations that have that scattering, but W was 4 times as high. Al was about 2 to 3.5 times as high as published even without it. TiN, HfN, TaC and NbC, which were checked for their high values, were 4 to 9 times as high as published lattice parts.", "The heat capacity is 2.80 MJ/(m³ K). In displacements as large as classical thermal motion's, the cubic forces are 23% of the harmonic ones. The strongest bonds set that figure, which says little of a loosely held atom. Over all the modes, most of which carry little heat, the phonons' widths are on average 5.5% of their frequencies. Four-phonon collisions make 12% of the scattering of those that carry the heat.", "Half of the heat is carried by phonons below 54 cm⁻¹, and nine tenths below 147, in a spectrum that reaches 700 and whose widest gap runs from 542 to 656. Half is carried by free paths of over 13 nm, in modes that hold 0.58% of the heat capacity. Half is carried by phonons that are faster than 2.5 km/s, and half by those that live longer than 4.6 ps. These medians follow whichever modes still carry the heat, so more scattering can raise them.", "By frequency, in steps of 50 cm⁻¹ from zero, the shares of the heat are 46, 32, 12, 3, 1 and 1%, with 5% above 300. By branch, counted from the lowest at each wavevector, the first 6 carry 21, 21, 26, 3, 4 and 1%, and the other 54 together 23%.", "These are the 8 modes with the largest shares of the heat on this mesh of 315 wavevectors, each with its number of equivalent wavevectors, its frequency, speed and lifetime, and their joint share: branch 3 at q = (1/9, 0, 0), ×2, 41 cm⁻¹, 5.2 km/s, 12 ps, 3.6%; branch 3 at q = (0, 1/7, 0), ×2, 44 cm⁻¹, 5.2 km/s, 10 ps, 3.5%; branch 3 at q = (0, 1/7, 1/5), ×4, 62 cm⁻¹, 5.1 km/s, 6.8 ps, 3.5%; branch 3 at q = (0, 0, 1/5), ×2, 48 cm⁻¹, 5.6 km/s, 9.6 ps, 3.3%; branch 3 at q = (1/9, 0, −1/5), ×2, 40 cm⁻¹, 5.2 km/s, 11 ps, 3.2%; branch 3 at q = (1/9, 1/7, −1/5), ×4, 61 cm⁻¹, 5.1 km/s, 5.3 ps, 2.7%; branch 3 at q = (1/9, 1/7, 0), ×4, 62 cm⁻¹, 5.1 km/s, 4.2 ps, 2.1%; branch 1 at q = (0, 0, 1/5), ×2, 19 cm⁻¹, 2.5 km/s, 27 ps, 1.8%. The modes nearest Γ also stand for the longer waves that the mesh misses, so their shares, and those of the lowest frequencies, depend on the mesh.", "It would be 10% higher without four-phonon scattering, the same with one isotope of each element, and the same by relaxation times, which treat every collision as resisting the flow. Tunnelling between modes gives 25% of it, or 0.49 W/(m K), which is left out of the shares of the heat above. Our own correction for the longest sound waves, which phono3py's mesh samples poorly, gives 13% of the conductivity. In grains of 100 nm, whose walls scatter every phonon, it is 1.70 W/(m K), or 86% as much. That includes 0.49 W/(m K) of tunnelling, which was calculated again with the walls' scattering added to the modes' widths. Of the heat in those grains, tunnelling aside, half is carried below 61 cm⁻¹ and nine tenths below 176, and the lowest three branches carry 62%. With tunnelling, the conductivity within such a grain is 1.66 W/(m K) along a, 1.62 along b and 1.75 along c. Tunnelling isn't calculated again for the mean values without four-phonon scattering and with one isotope of each element, but is held at 0.49 W/(m K).", "By the fitted force constants, the lowest optical mode at Γ is 73 cm⁻¹, with 40% of its kinetic energy on Sr, 25% on Ce, 23% on Ir and 12% on O; and the lowest mode of the waves that double the cell, at q = (0, 0, 1/2), is 47 cm⁻¹, moving the atoms mostly along a, with 32% of its kinetic energy on Sr, 27% on Ir, 26% on Ce and 15% on O. A mode can be low because its atoms are heavy, so these shares needn't show which atom is held most loosely.", "At 600 K its phonons are strongly damped. Heat then also shifts their frequencies, which is left out, and can change the value by a third or more.", "A separate calculation of its harmonic spectrum, by frozen waves, found no imaginary mode at its own wavevectors.", "The remaining notes are on the crystal's structure and ground state.", "The magnetic order is undecided, since the lowest states are too close to rank with confidence.", "Spin–orbit coupling takes the ground state's density of states at the Fermi level from 0.16 to 0.24 per eV per atom."]}, "run_times": {"this_property": ["Drawing of randomly displaced supercells: 2 s on 4 vCPUs (AMD EPYC).", "r²SCAN single point, 74 runs (spin-polarised): from 68 s (80 atoms, 15 k-points) to 5.6 min (100 atoms, 36 k-points) on 16 vCPUs, summing to 3.0 h.", "phono3py and FourPhonon, phonon Boltzmann transport with three-phonon scattering and randomly sampled four-phonon processes, after a fit of force constants to given forces (20 atoms, 315 three-phonon q-points): 5.6 min on 16 vCPUs (AMD EPYC).", "Together these used 49 vCPU-hours."]}}